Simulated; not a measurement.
{"material": "amorphous Sn₇₆Ga₂₄ oxide", "family": "amorphous oxide semiconductors", "design": {"base": "Sn", "second": "Ga", "second_percent": 24, "third": null, "third_percent": 0, "fourth": null, "fourth_percent": 0}, "nominal_atomic_percent": {"Ga": 8.33, "O": 65.28, "Sn": 26.39}, "method": "One cell of this glass, which learned potentials quenched from the melt and DFT then relaxed. One cell's values scatter about the glass's. Springs kept the hot anions from pairing. So fast a quench leaves more disorder than a real glass has, and the composition may really crystallise or unmix. VASP then calculated the cells in r²SCAN+rVV10 at one k-point, without spin. A cell counts as relaxed if no force is over 0.15 eV/Å. A learned potential proposes how the ions follow a strain or a field, and directions in which it slides are pinned. That can leave one cell's modulus a fifth too high. The moduli are Voigt's averages, an upper bound. Neighbours are counted within 1.32 times the cation's usual distance to its three nearest anions, and their means are over the cations. The mean bond length averages each kind of bond's median. The formation energy is from the elements' crystals and molecules, whose runs had their own cutoff and k-meshes, with no correction. The electrons' responses are plain r²SCAN's. The spectrum is of independent electrons on a finer mesh, with the empty bands raised by HSE06's shift. Tauc's line is fitted where α is 30,000 to 200,000 per cm, and no gap is given where it ends well below the cells' lowest transitions. The index is at 633 nm, from ε∞ in a finite field, with that spectrum's dispersion.", "check_against_measurements": {"summary": "Against measurements on dense films and bulk glasses of oxides and oxynitrides, this method's mean error, and its root-mean-square error in a change, were: density 1% low and 5% (45 cases); Young's modulus 18% low and 21% (29 cases); index 1% high and 3% (34 cases); dielectric constant κ 3% low and 37% (76 cases); Tauc gap 13% low and 23% (31 cases, and 1 with no value). Over amorphous materials of all sorts, they were 1% high and 2% for 50 bond lengths, and 1% high and 13% for 53 coordination numbers. No formation energy or thermal conductivity was compared.", "properties": {"density": {"bar": "met", "least_change_taken_as_resolved": "12%"}, "Young's modulus": {"bar": "missed, with an error in a change of 21% (23% among films), against a bar of 11% and 64% for predicting no change", "least_change_taken_as_resolved": "26%"}, "refractive index": {"bar": "missed, with an error in a change of 4.1% among films, against a bar of 3.5% and 19% for predicting no change", "least_change_taken_as_resolved": "7%"}, "dielectric constant κ": {"bar": "missed, with an error in a change of 37% (45% among films), against a bar of 15% and 90% for predicting no change", "least_change_taken_as_resolved": "57%"}, "mean bond length": {"bar": "missed, with an error in a change of 2.7% among films, against a bar of 2% and 22% for predicting no change", "least_change_taken_as_resolved": "4%"}, "mean coordination number": {"bar": "missed, with an error in a change of 13% (15% among films), against a bar of 10% and 69% for predicting no change", "least_change_taken_as_resolved": "17%"}}}, "atoms_in_the_cell": {"Ga": 8, "O": 64, "Sn": 26}, "density_g_per_cm3": 6.296, "youngs_modulus_gpa": 115.395, "mean_coordination": 5.5, "mean_bond_length_angstrom": 2.032, "formation_energy_ev_per_atom": -1.776, "bulk_modulus_gpa": 107.754, "shear_modulus_gpa": 43.66, "failures": [], "structure_from_the_learned_potential": {"cubic_cell_side_angstrom": 10.729, "positions_angstrom": {"Ga": [[7.636, 5.622, 10.095], [8.864, 7.523, 1.73], [6.138, 8.112, 8.441], [3.111, 6.412, 4.491], [0.865, 10.611, 0.041], [3.992, 1.771, 7.353], [6.478, 9.285, 0.945], [0.758, 7.512, 10.448]], "O": [[0.273, 5.435, 6.364], [0.112, 3.916, 10.151], [10.055, 5.45, 3.3], [0.896, 2.435, 5.536], [8.556, 6.522, 5.453], [3.775, 5.08, 9.563], [2.482, 7.788, 0.088], [1.658, 4.8, 1.103], [2.525, 2.416, 0.81], [6.932, 4.608, 8.553], [8.064, 8.613, 0.532], [7.521, 0.858, 1.657], [3.863, 10.51, 2.343], [7.087, 3.934, 2.873], [6.239, 6.882, 9.854], [9.793, 8.297, 7.189], [4.627, 4.078, 3.726], [5.598, 10.517, 10.579], [4.374, 8.301, 8.94], [4.886, 6.761, 3.906], [0.41, 0.92, 9.179], [4.866, 0.196, 7.953], [8.893, 5.924, 8.472], [4.173, 9.57, 4.878], [6.745, 4.676, 5.468], [9.719, 2.92, 8.011], [6.298, 7.296, 6.874], [0.073, 7.451, 1.515], [2.61, 7.777, 3.24], [6.984, 1.731, 4.522], [2.699, 10.597, 10.242], [9.956, 0.435, 6.868], [10.626, 1.295, 0.878], [6.337, 4.596, 0.408], [7.493, 6.523, 2.797], [0.133, 3.175, 2.849], [2.823, 6.778, 6.209], [3.841, 2.369, 9.359], [1.559, 9.034, 7.781], [2.134, 4.895, 3.939], [8.585, 0.545, 9.579], [9.169, 3.591, 5.236], [5.124, 7.922, 1.3], [0.338, 7.915, 4.964], [7.172, 1.662, 7.199], [1.613, 3.552, 8.135], [9.06, 5.932, 0.552], [8.768, 3.294, 0.655], [2.379, 1.981, 3.279], [6.509, 2.273, 9.93], [10.653, 9.151, 9.99], [9.317, 8.815, 3.222], [2.47, 0.747, 7.301], [1.04, 10.14, 1.825], [4.945, 2.406, 1.614], [7.935, 10.027, 5.329], [4.17, 1.684, 5.427], [0.842, 6.451, 8.856], [4.04, 5.414, 1.502], [4.884, 3.375, 7.149], [1.266, 10.481, 4.248], [6.418, 9.402, 2.837], [7.418, 9.454, 8.395], [9.46, 0.984, 3.952]], "Sn": [[7.721, 0.045, 3.435], [3.194, 9.821, 8.435], [0.811, 8.627, 3.095], [4.168, 6.867, 10.564], [8.251, 5.053, 4.078], [7.458, 5.78, 7.014], [5.592, 3.054, 5.184], [5.737, 5.514, 2.489], [1.073, 7.36, 6.859], [4.015, 0.928, 0.635], [0.751, 1.769, 7.371], [10.567, 4.784, 8.234], [5.313, 3.766, 9.193], [9.685, 2.146, 10.02], [10.361, 4.573, 1.408], [6.67, 0.572, 8.839], [2.257, 3.735, 10.049], [9.12, 8.441, 5.263], [0.402, 4.158, 4.705], [3.182, 0.408, 4.249], [3.026, 3.741, 2.412], [6.907, 2.701, 1.227], [9.531, 9.828, 8.457], [4.518, 8.647, 3.149], [8.61, 1.601, 5.83], [0.458, 1.169, 2.878]]}}, "structure_relaxed_by_dft": {"cubic_cell_side_angstrom": 10.718, "positions_angstrom": {"Ga": [[7.634, 5.622, 10.082], [8.864, 7.536, 1.715], [6.102, 8.087, 8.421], [3.136, 6.381, 4.475], [0.865, 10.618, 0.044], [3.993, 1.761, 7.335], [6.486, 9.299, 0.952], [0.749, 7.507, 10.418]], "O": [[0.27, 5.423, 6.344], [0.098, 3.919, 10.135], [10.054, 5.456, 3.291], [0.872, 2.413, 5.531], [8.536, 6.524, 5.433], [3.753, 5.06, 9.563], [2.472, 7.77, 0.09], [1.668, 4.769, 1.094], [2.453, 2.351, 0.804], [6.923, 4.604, 8.539], [8.07, 8.62, 0.493], [7.455, 0.868, 1.686], [3.909, 10.523, 2.371], [7.076, 3.933, 2.878], [6.218, 6.87, 9.847], [9.773, 8.257, 7.168], [4.624, 4.082, 3.716], [5.592, 10.52, 10.569], [4.34, 8.273, 8.92], [4.915, 6.754, 3.904], [0.53, 1.089, 9.261], [4.865, 0.188, 7.944], [8.885, 5.93, 8.457], [4.151, 9.551, 4.899], [6.749, 4.664, 5.466], [9.687, 2.921, 7.987], [6.265, 7.278, 6.843], [0.085, 7.453, 1.506], [2.631, 7.767, 3.234], [6.98, 1.735, 4.548], [2.709, 10.55, 10.224], [9.948, 0.421, 6.925], [10.491, 1.216, 0.93], [6.331, 4.611, 0.423], [7.507, 6.522, 2.775], [0.119, 3.168, 2.84], [2.844, 6.728, 6.207], [3.836, 2.354, 9.357], [1.56, 9.016, 7.733], [2.137, 4.875, 3.921], [8.595, 0.541, 9.549], [9.166, 3.598, 5.234], [5.123, 7.929, 1.301], [0.353, 7.887, 4.938], [7.166, 1.658, 7.212], [1.617, 3.567, 8.102], [9.075, 5.943, 0.531], [8.744, 3.311, 0.659], [2.371, 1.975, 3.279], [6.506, 2.286, 9.925], [10.649, 9.166, 9.952], [9.321, 8.829, 3.2], [2.464, 0.735, 7.266], [1.135, 10.138, 1.818], [4.895, 2.449, 1.572], [7.935, 10.003, 5.347], [4.178, 1.671, 5.412], [0.837, 6.446, 8.829], [4.03, 5.422, 1.502], [4.88, 3.377, 7.139], [1.241, 10.46, 4.255], [6.44, 9.383, 2.861], [7.385, 9.43, 8.399], [9.451, 0.987, 3.981]], "Sn": [[7.708, 0.067, 3.469], [3.186, 9.807, 8.41], [0.833, 8.62, 3.077], [4.156, 6.854, 10.562], [8.247, 5.052, 4.067], [7.446, 5.779, 7.0], [5.578, 3.063, 5.174], [5.744, 5.528, 2.46], [1.09, 7.332, 6.83], [3.993, 0.91, 0.641], [0.756, 1.768, 7.38], [10.548, 4.779, 8.212], [5.298, 3.77, 9.175], [9.666, 2.145, 10.031], [10.358, 4.58, 1.405], [6.659, 0.577, 8.844], [2.239, 3.686, 10.027], [9.128, 8.427, 5.235], [0.413, 4.15, 4.694], [3.157, 0.401, 4.264], [3.037, 3.722, 2.395], [6.883, 2.715, 1.231], [9.457, 9.755, 8.443], [4.536, 8.645, 3.166], [8.621, 1.627, 5.865], [0.45, 1.166, 2.878]]}}, "run_times": ["melt and quench on the learned potential PET-MAD-S 1.6 (with VASP's single points, to correct its pressure), 6 runs (98 atoms): 1,861 to 5,890 s each on 16 vCPUs (AMD EPYC).", "r²SCAN+rVV10 relaxation in VASP, 6 runs (98 atoms): 491 to 3,114 s each on 16 vCPUs (AMD EPYC, Intel Xeon).", "r²SCAN response to a field in VASP, 4 runs (98 atoms): 1,209 to 3,885 s each on 16 vCPUs (AMD EPYC, Intel Xeon).", "r²SCAN+rVV10 force constants in VASP, 4 runs (98 atoms): 1,051 to 1,939 s each on 16 vCPUs (AMD EPYC).", "r²SCAN+rVV10 elastic constants in VASP, 6 runs (98 atoms): 1,574 to 3,312 s each on 16 vCPUs (AMD EPYC, Intel Xeon).", "HSE06 levels in VASP, 4 runs (98 atoms): 263 to 392 s each on 16 vCPUs (AMD EPYC, Intel Xeon).", "r²SCAN optical spectrum in VASP, 4 runs (98 atoms): 1,097 to 1,161 s each on 16 vCPUs (AMD EPYC, Intel Xeon)."]}